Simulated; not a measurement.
{"formula": "SrCa5Te6", "space_group": "C2/m", "property": "dielectric response", "method": {"name": "r²SCAN perturbation theory for the field, and r²SCAN+rVV10 finite displacements for the vibrations, at 0 K", "program": "dft", "known_error": "In our tests against measurements, in r²SCAN, electronic permittivities of main-group and closed-shell compounds were typically 4% too high (65 crystals), and static ones under 20 were 4% off (85, mostly measured at room temperature)."}, "notes": ["The indices and the reflectance, at normal incidence, hold well below the gap and above the vibrations, and the polarisability is by Clausius and Mossotti's relation. A single permittivity is a mean over directions, and the single index and the reflectance follow from the mean electronic permittivity. The principal indices are listed lowest first, and the birefringence is their spread.", "Tensors have x along a and y in the plane of a and b, and a Born tensor is that of the atom at its site's listed position, with a row for each direction of the field. An element's sites are numbered in the structure's order.", "The listed frequencies are harmonic, at Γ and transverse, with each degenerate set given once. Stability away from Γ wasn't calculated.", "The values leave out spin–orbit coupling.", "The remaining notes are on the crystal's structure and ground state.", "The gap in r²SCAN+rVV10 is typically 20 to 30% too narrow, by our tests.", "With spin–orbit coupling a gap in r²SCAN+rVV10 is usually too narrow, so it needn't be nearer the real one than the gap without."], "values": {"static_permittivity": 11.1, "electronic_permittivity": 5.84, "ionic_permittivity": 5.31, "refractive_index": 2.42, "principal_refractive_indices": [2.415, 2.416, 2.416], "birefringence": 0.001, "reflectance_below_the_gap": 0.172, "electronic_polarisability_Å3_per_formula_unit": 58.0, "static_permittivity_tensor": [[11.2, 0, 0], [0, 11.1, 0], [0, 0, 11.1]], "electronic_permittivity_tensor": [[5.84, 0, 0], [0, 5.84, 0], [0, 0, 5.83]], "born_charges_e": [{"site": "Sr", "mean": 2.36, "tensor": [[2.36, 0, 0.01], [0, 2.37, 0], [0, 0, 2.35]]}, {"site": "Ca1", "mean": 2.35, "tensor": [[2.31, 0, -0.03], [0, 2.44, 0], [-0.02, 0, 2.31]]}, {"site": "Ca2", "mean": 2.37, "tensor": [[2.34, 0, 0], [0, 2.34, 0], [0, 0, 2.44]]}, {"site": "Ca3", "mean": 2.35, "tensor": [[2.4, 0, 0.01], [0, 2.34, 0], [0.01, 0, 2.31]]}, {"site": "Te1", "mean": -2.36, "tensor": [[-2.34, 0, -0.04], [0, -2.37, 0], [-0.04, 0, -2.36]]}, {"site": "Te2", "mean": -2.36, "tensor": [[-2.37, 0.01, 0.02], [0.02, -2.35, 0.03], [0.02, 0.03, -2.36]]}], "infrared_active_frequencies_cm-1": [72, 75, 77, 82, 97, 101, 126, 128, 131, 142, 155, 156, 156, 158, 167, 174, 183, 217], "permittivity_that_each_adds": [0.03, 0.02, 0.05, 0.0, 0.01, 0.02, 0.12, 0.1, 0.16, 0.12, 0.92, 1.36, 0.4, 1.5, 0.03, 0.28, 0.15, 0.02], "other_optical_frequencies_cm-1": [76, 80, 81, 83, 89, 93, 103, 107, 116, 147, 153, 162, 163, 182, 185], "highest_polar_longitudinal_frequency_cm-1": 224}, "structure": {"cell": {"a": 7.842, "b": 13.582, "c": 7.838, "beta": 109.48}, "sites": [["Sr", "2a", 0, 0, 0], ["Ca", "2d", 0, 0.5, 0.5], ["Ca", "4g", 0, 0.3328, 0], ["Ca", "4h", 0, 0.165, 0.5], ["Te", "4i", 0.2559, 0, 0.746], ["Te", "8j", 0.2447, 0.3297, 0.7456]], "relaxed_in": "r²SCAN+rVV10", "starting_structure": "a calculated one from the Alexandria database"}, "ground_state": {"method": "r²SCAN+rVV10", "program": "dft", "energy_above_hull_meV_per_atom": 6, "magnetic_order": "none"}, "notes_on_the_results": {"notes": ["Of the 5.31 that the ions add to the mean permittivity, 1.50 comes from the vibration at 158 cm⁻¹ (kinetic energy 76% Ca and 22% Te), 1.36 from that at 156 cm⁻¹ (79% Ca and 21% Te) and 0.92 from that at 155 cm⁻¹ (70% Ca, 19% Te and 11% Sr). The lowest vibration that adds 0.1 or more is at 126 cm⁻¹ (58% Sr, 22% Ca and 20% Te), and adds 0.12. The polar vibrations' mean frequency, weighted by what each adds and taken over inverse squares, is 152 cm⁻¹.", "The lowest optical vibration's kinetic energy is 70% Te, 19% Sr and 10% Ca, and the highest one's 95% Ca.", "The structure's symmetry forbids piezoelectricity."]}, "run_times": {"this_property": ["r²SCAN+rVV10 finite-difference Γ-point phonons with their ground state (12 atoms, 36 k-points): 84 s on 16 vCPUs (AMD EPYC).", "r²SCAN DFPT permittivity and Born charges with their ground state (12 atoms, 36 k-points, further k-points of its own for the field's response): 39 s on 16 vCPUs (AMD EPYC).", "Together these used 33 vCPU-minutes."]}}